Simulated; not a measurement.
{"formula": "Nd4O4Se3", "space_group": "Amm2", "property": "Seebeck coefficient against doping and temperature", "of": {"carriers": "holes"}, "method": {"name": "Boltzmann equation at a constant relaxation time, on HSE06's bands without spin–orbit coupling, as our own script fitted them to its levels and r²SCAN's", "program": "Our DFT code and BoltzTraP2 26.3.1", "known_error": "In our only tests with gaps over 1 eV in r²SCAN, on three oxides and TiCoSb, whose gaps reach 2.2 eV, it fell short of all 14 measured coefficients, typically by a third. Those tests were with spin–orbit coupling."}, "notes": ["BoltzTraP2 interpolated the bands from 659 k-points that symmetry leaves distinct, and misses further points near the edges by about 2 meV.", "Each mass is that of one parabolic band with as many holes and the same conductivity or Seebeck coefficient.", "While one sign of carrier conducts, the coefficient depends on how the relaxation time changes with energy, and not on its length. The second set of values has scattering in proportion to the density of states, which in doped crystals missed measurements by more, nearly always falling short, and sometimes had the wrong sign.", "The highest power factor is sought among the dopings of 10¹⁷ to 10²¹ per cm³ that give the coefficient the carriers' own sign, and leave the Fermi level within 0.5 eV of the gap.", "Doping only moves the Fermi level in the static crystal's bands, which is crude at 10²¹ per cm³. Phonon drag and polarons are left out, and whether the crystal can be so doped or so heated isn't calculated.", "The remaining notes are on the crystal's structure and ground state.", "Nd is calculated as trivalent, with its 4f electrons held in the core, so their moment and levels are left out. Its PAW file is pslibrary's, regenerated with an added f projector that was set by agreement with VASP.", "The gap in r²SCAN is typically 20 to 30% too narrow, by our tests."], "caution": "Some of these results are doubtful; see the notes after them.", "values": {"net_doping_per_cm3": [1e+18, 1e+19, 1e+20, 1e+21], "seebeck_coefficient_microvolt_per_K": {"300 K": [625, 427, 233, 66], "600 K": [695, 497, 299, 106], "900 K": [726, 528, 330, 131]}, "seebeck_coefficient_with_scattering_by_density_of_states_microvolt_per_K": {"300 K": [589, 391, 201, 60], "600 K": [675, 476, 281, 104], "900 K": [716, 518, 320, 129]}, "seebeck_coefficient_by_axis_microvolt_per_K": {"a": {"300 K": [624, 426, 231, 65], "600 K": [692, 494, 296, 103], "900 K": [723, 524, 326, 126]}, "b": {"300 K": [668, 470, 280, 95], "600 K": [750, 552, 354, 156], "900 K": [784, 585, 386, 183]}, "c": {"300 K": [620, 424, 244, 78], "600 K": [712, 514, 317, 114], "900 K": [737, 539, 340, 134]}}, "conductivity_over_relaxation_time_1e18_per_ohm_m_s": {"300 K": [0.077, 0.77, 7.6, 69], "600 K": [0.071, 0.71, 7.0, 64], "900 K": [0.065, 0.65, 6.4, 59]}, "conductivity_over_relaxation_time_by_axis_1e18_per_ohm_m_s": {"a": {"300 K": [0.22, 2.2, 22, 190], "600 K": [0.2, 2.0, 20, 180], "900 K": [0.18, 1.8, 18, 160]}, "b": {"300 K": [0.0068, 0.068, 0.7, 10], "600 K": [0.0092, 0.093, 0.95, 12], "900 K": [0.011, 0.11, 1.1, 13]}, "c": {"300 K": [0.0016, 0.016, 0.14, 1.8], "600 K": [0.0016, 0.016, 0.16, 1.6], "900 K": [0.0015, 0.015, 0.15, 1.5]}}, "fermi_level_below_the_valence_band_top_eV": {"300 K": [-0.13, -0.07, 0.0, 0.12], "600 K": [-0.31, -0.19, -0.06, 0.11], "900 K": [-0.5, -0.32, -0.14, 0.09]}, "conductivity_mass_in_electron_masses": {"300 K": [0.36, 0.36, 0.37, 0.41], "600 K": [0.4, 0.4, 0.4, 0.44], "900 K": [0.43, 0.44, 0.44, 0.48]}, "seebeck_mass_in_electron_masses": {"300 K": [2.8, 2.8, 2.7, 2.3], "600 K": [2.4, 2.4, 2.3, 1.9], "900 K": [2.0, 2.0, 2.0, 1.7]}, "highest_power_factor_over_relaxation_time_1e10_W_per_m_K2_s": {"300 K": 48, "600 K": 90, "900 K": 110}, "doping_at_that_power_factor_per_cm3": {"300 K": 3e+20, "600 K": 4e+20, "900 K": 5e+20}, "seebeck_coefficient_at_that_power_factor_microvolt_per_K": {"300 K": 155, "600 K": 173, "900 K": 184}, "gap_of_these_bands_eV": 2.19}, "structure": {"cell": {"a": 8.494, "b": 4.016, "c": 12.955}, "sites": [["Nd", "2a", 0, 0, 0], ["Nd", "2b", 0.5, 0, 0.017], ["Nd", "4c", 0.2367, 0, 0.6827], ["O", "2a", 0, 0, 0.5875], ["O", "2b", 0.5, 0, 0.6151], ["O", "4c", 0.244, 0, 0.087], ["Se", "2a", 0, 0, 0.3112], ["Se", "4c", 0.3541, 0, 0.3551]], "relaxed_in": "r²SCAN", "starting_structure": "a measured one from the Crystallography Open Database"}, "ground_state": {"method": "r²SCAN", "program": "our DFT code", "energy_above_hull_meV_per_atom": 0, "magnetic_order_without_4f_moments": "none"}, "repeats": [{"of": "Boltzmann transport at a constant relaxation time", "report": ["The f projector that our DFT code uses for Nd was set by agreement with VASP, so the two codes aren't wholly independent here. The interpolation, the sums and what is assumed of the scattering are the same for both codes.", "The bands then have a gap of 2.19 eV.", "At the same dopings, the Seebeck coefficients in μV/K are 629, 431, 237 and 67 at 300 K; 697, 499, 301 and 108 at 600 K; 728, 530, 331 and 132 at 900 K.", "The doped conductivities over the relaxation time, in 10¹⁸/(Ω m s), are 0.077, 0.77, 7.6 and 68 at 300 K; 0.07, 0.7, 7.0 and 64 at 600 K; 0.065, 0.64, 6.4 and 59 at 900 K."], "run_times": {"this_calculation": ["Our DFT code, HSE06 single point with band energies, 7 runs (11 atoms, 12 k-points, bands at 6 k-points): 51 to 96 s each on 16 vCPUs (Intel Xeon), summing to 8.4 min.", "BoltzTraP2, band interpolation and Boltzmann transport (11 atoms, 6 bands, 659 irreducible k-points): 16 s on 4 vCPUs (AMD EPYC).", "BoltzTraP2, band interpolation and search for valleys (11 atoms, 6 bands, 659 irreducible k-points): 17 s on 4 vCPUs (AMD EPYC)."]}}], "notes_on_the_results": {"notes": ["The bands are r²SCAN's, corrected by a fit to HSE06's own levels at 50 k-points. Near the edges the fit misses a point that is left out of it by about 6 meV, on average.", "The bands have a gap of 2.19 eV, against a gap of 1.73 eV in r²SCAN. The 4f electrons of Nd are held in the core. That leaves out their moments, which would scatter the carriers, and their levels, which may lie in the gap and trap them.", "Within 0.3 eV of their top, the valence bands have maxima at the zone-boundary point k = (0.5, 0.5, 0.5) (one valley) and at the zone-boundary point k = (0.5, 0, 0) (one valley, 0.04 eV lower). Here k is in the reciprocal axes of the conventional cell. Valleys with a barrier of under 15 meV between them count as one.", "These bands leave out spin–orbit coupling, which our DFT code can't give with the PAW files that we made to hold 4f in the core. It would change the coefficient wherever it splits or moves a band's edge. In VASP's r²SCAN, the bands have a gap of 1.71 eV with it, and a gap of 1.73 eV without.", "The values without an axis are for grains of all orientations side by side. It can conduct under 5% as well along b and along c as it does at best, so the coefficient there is of little use."]}, "run_times": {"this_property": ["Our DFT code, r²SCAN single point with band energies, 4 runs (11 atoms, 48 k-points): from 18 s (bands at 12 k-points) to 31 s (bands at 28 k-points) on 4 vCPUs (Intel Xeon), summing to 1.7 min.", "Our DFT code, r²SCAN single point with band energies, 6 runs (11 atoms, 48 k-points): from 12 s (bands at 131 k-points) to 22 s (bands at 125 k-points) on 16 vCPUs (Intel Xeon), summing to 1.8 min.", "Our DFT code, HSE06 single point with band energies, 2 runs (11 atoms, 45 k-points, light settings): 4.4 min (bands at 17 k-points) and 9.3 min (bands at 21 k-points) on 16 vCPUs (Intel Xeon).", "BoltzTraP2, band interpolation and Boltzmann transport (11 atoms, 6 bands, 659 irreducible k-points): 14 s on 4 vCPUs (AMD EPYC).", "BoltzTraP2, band interpolation and search for valleys (11 atoms, 6 bands, 659 irreducible k-points): 15 s on 4 vCPUs (AMD EPYC)."]}}